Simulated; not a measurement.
{"formula": "SrTiO3", "space_group": "P4mm", "property": "effective masses", "method": {"name": "r²SCAN without spin–orbit coupling or phonons, as the bare bands' conductivity masses, averaged over each edge's carriers at 300 K", "program": "The DFT code and BoltzTraP2 26.3.1", "known_error": "In our tests against HSE06 with spin–orbit coupling, r²SCAN's mean masses were 8% off for the electrons of 12 semiconductors and 13% off for the holes of nine, which were mostly too light."}, "notes": ["A carrier's mass is the harmonic mean over directions.", "The distance to the next band is the least at one k-point, among the states within 0.1 eV of the edge.", "The remaining notes are on the crystal's structure and ground state.", "The gap in r²SCAN is typically 20 to 30% too narrow, by our tests."], "structure": {"cell": {"a": 3.904, "c": 3.922}, "sites": [["Sr", "1a", 0, 0, 0], ["Ti", "1b", 0.5, 0.5, 0.4965], ["O", "1b", 0.5, 0.5, 0.0161], ["O", "2c", 0.5, 0, 0.516]], "relaxed_in": "r²SCAN", "starting_structure": "a calculated one from the Open Quantum Materials Database"}, "values": {"electron_mass_mₑ": 0.67, "electron_masses_by_direction_mₑ": {"in the ab plane": 0.47, "along c": 5.6}, "electron_density_of_states_mass_mₑ": 1.2, "effective_density_of_conduction_states_at_300_K_per_cm3": 3.1e+19, "conduction_bottom_at": "Γ", "distance_to_the_next_conduction_band_eV": 0.04, "hole_mass_mₑ": 1.7, "hole_masses_by_direction_mₑ": {"in the ab plane": 1.3, "along c": 4.2}, "hole_density_of_states_mass_mₑ": 3.0, "effective_density_of_valence_states_at_300_K_per_cm3": 1.3e+20, "valence_top_at": "A", "distance_to_the_next_valence_band_eV": 0.01}, "measured": ["Measured on SrTiO3 (Pm-3m): electron mass 1.5 mₑ (a cyclotron mass, at a low temperature, by quantum oscillations, on electron-doped single crystals).", "Measured on SrTiO3 (phase not stated): electron mass 5 m_e (1.4e+20 carriers per cm³, 0.3 to 4 K, density-of-states, all ellipsoids, n-type, electronic heat capacity).", "Measured on SrTiO3 (Pm-3m): electron mass 1.8 mₑ (roughly, a density-of-states mass, at light doping, below 9 K, from the electronic specific heat, on Nb-doped single crystals)."], "ground_state": {"method": "r²SCAN", "program": "dft", "energy_above_hull_meV_per_atom": 0, "magnetic_order": "none"}, "run_times": {"this_property": ["r²SCAN single point with band energies, 6 runs (5 atoms, 128 k-points): from 5 s (bands at 320 k-points) to 13 s (bands at 248 k-points) on 4 vCPUs, summing to 54 s.", "BoltzTraP2, band interpolation and Boltzmann transport (5 atoms, 6 bands, 664 irreducible k-points): 41 s on 4 vCPUs (Intel Xeon).", "Together these used 6.3 vCPU-minutes."]}}